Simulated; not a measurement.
{"formula": "Zr9Re4B", "space_group": "P6_3/mmc", "property": "electric field gradients and quadrupole couplings", "method": {"name": "r²SCAN", "program": "dft", "known_error": "In our tests on 74 crystals, 83 quadrupole couplings of various elements lay typically 10% from the measured ones, and within 25% four times in five, though small ones can be far off."}, "notes": ["The gradients are for atoms at rest. Vzz is the tensor's principal value of largest size. A coupling is the size of eQVzz/h, for the isotope's tabulated quadrupole moment Q (Stone, IAEA, INDC(NDS)-0833, 2021). A site's number counts its element's sites in the structure's order. The gradients are calculated with harder PAW data than usual, which can change the gradients at elements other than Re by about a tenth.", "Spin–orbit coupling is left out, which can move the gradients at and beside Re. In our tests it moved some heavy elements' by next to nothing, and Bi's in Bi₂Se₃ by over half."], "caution": "Some of these results are doubtful; see the notes after them.", "structure": {"cell": {"a": 8.505, "c": 8.645}, "sites": [["Zr", "6h", 0.5402, 0.0804, 0.25], ["Zr", "12k", 0.2005, 0.401, 0.0557], ["Re", "2a", 0, 0, 0], ["Re", "6h", 0.8924, 0.7848, 0.25], ["B", "2c", "1/3", "2/3", 0.25]], "relaxed_in": "r²SCAN", "starting_structure": "a calculated one from the Materials Project"}, "values": {"sites": {"Zr1": {"Vzz_1e21_V_per_m2": -13.7, "asymmetry": 0.16, "isotope": "91Zr", "quadrupole_coupling_size_MHz": 58.3, "highest_NQR_line_MHz": 17.4}, "Zr2": {"Vzz_1e21_V_per_m2": 9.28, "asymmetry": 0.83, "isotope": "91Zr", "quadrupole_coupling_size_MHz": 39.5, "highest_NQR_line_MHz": 10.7}, "Re1": {"Vzz_1e21_V_per_m2": -18.1, "asymmetry": 0.0, "Vzz_axis": "along c", "isotope": "187Re", "quadrupole_coupling_size_MHz": 848, "highest_NQR_line_MHz": 254}, "Re2": {"Vzz_1e21_V_per_m2": -13.8, "asymmetry": 0.13, "Vzz_axis": "along c", "isotope": "187Re", "quadrupole_coupling_size_MHz": 646, "highest_NQR_line_MHz": 193}, "B": {"Vzz_1e21_V_per_m2": -0.74, "asymmetry": 0.0, "isotope": "11B", "quadrupole_coupling_size_MHz": 0.723, "highest_NQR_line_MHz": 0.361}}}, "ground_state": {"method": "r²SCAN", "program": "dft", "energy_above_hull_meV_per_atom": 12, "magnetic_order": "none"}, "notes_on_the_results": {"notes": ["By Löwdin's projections, Re1's d orbitals hold 5.96 electrons, and dxy + dx²−y² − (dxz + dyz)/2 − dz² is −0.05, with z along the axis of Vzz; Re2's d orbitals hold 6.00 electrons, and dxy + dx²−y² − (dxz + dyz)/2 − dz² is +0.04, with z along the axis of Vzz. These counts move charge from anions to cations, so they compare only between sites with like neighbours, and to about 0.03 electron. A positive imbalance makes Vzz more positive, but uneven p orbitals, which aren't counted, often outweigh it.", "At Zr1, Zr2 and B, a coarser mesh of k-points may change the gradient by up to a quarter, or by 0.04 × 10²¹ V/m² where it is small.", "Where the asymmetry is near 1, Vzz's sign and axis say little."]}, "run_times": {"this_property": ["r²SCAN single point with electric field gradients, 2 runs (28 atoms, 800 eV cutoff): 40 s (5×5×5 k-mesh) and 70 s (6×6×6 k-mesh) on 16 vCPUs (AMD EPYC).", "r²SCAN single point (28 atoms, 6×6×6 k-mesh): 26 s on 16 vCPUs (AMD EPYC).", "Together these used 36 vCPU-minutes."]}}